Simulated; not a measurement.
{"formula": "Gd4GaSbS9", "space_group": "Aea2", "property": "an insulator's band gap by Slater's half-occupation idea, a semilocal stand-in for GW", "method": {"name": "the DFT-1/2 method, starting from the crystal as relaxed in r²SCAN", "program": "VASP 6.6.1; Quantum ESPRESSO 7.5 for the free atoms' tabulated potentials", "run_in": "PBEsol-1/2", "in_general": "Ferreira, Marques and Teles's method (2008) adds to PBEsol the change in an atom's potential on losing half an electron, cut off to give the widest gap. It is self-consistent, without spin–orbit coupling. Against Tran and Blaha's measured gaps (2017), ours average 0.3 eV too wide for 32 semiconductors (at worst 1.0), and too narrow for five wide-gap oxides (0.5), seven wide-gap halides (1.0), and copper(I) oxide and halides (0.9). Quantum ESPRESSO's atomic code gives that change in the potential, and VASP the levels. Our own scripts trim the change, add it to the PAW data, choose the shells and radii, and find the band edges.", "caveats": ["The method is poor for magnets. In our tests the gaps of Fe₂O₃, MnO and NiO lay 0.6, 1.6 and 3.3 eV under the measured ones, Cr₂O₃'s wasn't widened, and CoO's and EuO's stayed closed. Both spins have the same correction here, but Doumont, Tran and Blaha (2019) did little better on the first five with one that depends on the spin. It can also err the other way: ferromagnetic GdN got a least direct gap of 1.9 eV, for a measured optical gap of 0.9 (Trodahl et al., 2007).", "Its base functional and its rule for d shells were kept here partly because the alternatives overshot measured gaps further, and this crystal may have been among those compared."]}, "notes": ["The method is poor for magnets. In our tests the gaps of Fe₂O₃, MnO and NiO lay 0.6, 1.6 and 3.3 eV under the measured ones, Cr₂O₃'s wasn't widened, and CoO's and EuO's stayed closed. Both spins have the same correction here, but Doumont, Tran and Blaha (2019) did little better on the first five with one that depends on the spin. It can also err the other way: ferromagnetic GdN got a least direct gap of 1.9 eV, for a measured optical gap of 0.9 (Trodahl et al., 2007)."], "caution": "Some of these results are doubtful; see the notes after them.", "values": {"band_gap_in_PBEsol-1/2_in_eV": 2.52, "excess_of_the_least_direct_gap_over_the_band_gap_in_PBEsol-1/2_in_eV": 0}, "structure": {"cell": {"a": 13.603, "b": 13.979, "c": 14.227}, "sites": [["Gd", "8b", 0.0995, 0.1719, 0], ["Gd", "8b", 0.1041, 0.1102, 0.4509], ["Gd", "8b", 0.185, 0.1661, 0.718], ["Gd", "8b", 0.1878, 0.3906, 0.4909], ["Ga", "8b", 0.0909, 0.3951, 0.227], ["Sb", "8b", 0.1141, 0.4213, 0.7633], ["S", "4a", 0, 0, 0.0069], ["S", "4a", 0, 0, 0.6359], ["S", "8b", 0.011, 0.1925, 0.8198], ["S", "8b", 0.0697, 0.2536, 0.5747], ["S", "8b", 0.0812, 0.0936, 0.2543], ["S", "8b", 0.0997, 0.4097, 0.935], ["S", "8b", 0.1882, 0.3019, 0.1324], ["S", "8b", 0.1977, 0.4865, 0.3143], ["S", "8b", 0.2451, 0.2326, 0.3861], ["S", "8b", 0.247, 0.0581, 0.0702]], "relaxed_in": "r²SCAN", "starting_structure": "a measured one from the Crystallography Open Database"}, "notes_on_the_results": {"notes": ["Band gap in PBEsol-1/2, by VASP, on the structure and in the magnetic order that r²SCAN gave: 2.52 eV, direct, at a point near k = (0, 0.45, 0.17). Here k is in the reciprocal axes of the conventional cell.", "In plain PBEsol, the valence top's projection on the atoms' orbitals is 85% S p. Half an electron was taken from S 3p.", "The radius was scanned on a coarser k-mesh, where plain PBEsol gives a gap of 1.49 eV. With S 3p's potential cut off at 1.83, 2.14 and 2.51 Å, the gap is 2.30, 2.53 and 2.40 eV, so 2.19 Å was taken, at the peak of a curve through those.", "With the correction, the projection is 74% S p and 12% Sb s at the valence top, and 99% Gd f at the conduction bottom. The tin and lead chalcogenides that we tested have such a top too, and their gaps came out too wide by about 0.6 eV or more, partly for want of spin–orbit coupling.", "Band gap in r²SCAN itself, by our DFT code in the ground state: 2.48 eV, indirect, from a point near k = (0.36, 0.02, 0) to the zone-boundary point k = (0, 0, 1).", "Moments within atomic spheres in PBEsol-1/2: Gd 6.92 μB (r²SCAN has 6.97)."], "on_the_method": {"caveats": ["With the correction, the projection is 74% S p and 12% Sb s at the valence top, and 99% Gd f at the conduction bottom. The tin and lead chalcogenides that we tested have such a top too, and their gaps came out too wide by about 0.6 eV or more, partly for want of spin–orbit coupling."]}}, "run_times": {"this_calculation": ["VASP, PBEsol-1/2 ground state and band-edge search, with the coarser runs that choose the correction (60 atoms, 8 k-points, spin-polarised): 17 h on 60 vCPUs (AMD EPYC)."]}}